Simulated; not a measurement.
{"formula": "CaLa4Sn15", "space_group": "P4/mmm", "property": "relaxed structure and formation energy", "method": {"name": "r²SCAN", "program": "dft", "known_error": "On alloys and other crystals with few anions or none in our tests, it missed measured formation enthalpies by 0.05 eV per atom and volumes by 1.5% on average. Its competing phases and elements may have used any of our builds. Put on one zero, their energies agreed within 0.13 meV per atom in nine of ten, but about one magnetic run in fifty ended in another state."}, "notes": ["A learned potential took the relaxation's first steps, and DFT finished it. No distortion of lower symmetry was looked for, except any that an order of spins or orbitals brings, so the crystal may be unstable against one.", "The values with spin–orbit coupling rest on a further run, with no atom moved. All the others leave it out.", "The hull is built from a list of measured and predicted phases of these elements, in the same method. Most of those were relaxed by a learned potential and then loosely by DFT, which in a few left the potential's cell as it was.", "The states at the Fermi level are averaged over about 0.1 eV.", "A label such as La1 counts that element's sites, in the structure's order.", "The formation energy is relative to fcc Ca, double hcp La and grey Sn.", "Our list of phases has no other structure of this formula, so none was compared.", "r²SCAN puts grey tin, the reference for Sn, about 0.1 eV per atom too far below white tin, the metal (against the real difference in Mehl et al., arXiv:2010.07168). So a metal's formation energy can be about 0.1 eV too high for each Sn atom, as our fit to measured intermetallics also finds, with a wide scatter. That changes its energy above the hull only where elemental Sn is a competing phase."], "values": {"formation_energy_eV_per_atom": -0.518, "energy_above_hull_meV_per_atom": 13, "cohesive_energy_eV_per_atom": 3.85, "band_gap_eV": 0.0, "states_at_fermi_level_per_eV_per_atom": 0.6, "unenhanced_sommerfeld_coefficient_mJ_per_K2_per_mol_of_atoms": 1.42, "density_g_per_cm3": 7.19, "volume_Å3_per_atom": 27.44, "magnetic_order": "none", "formation_energy_with_spin_orbit_eV_per_atom": -0.518, "band_gap_with_spin_orbit_eV": 0.0, "states_at_fermi_level_with_spin_orbit_per_eV_per_atom": 0.62, "dimensions_of_bonding": 3, "is_polar": false, "nearest_neighbours_Å": {"Ca–Sn": 3.34, "Sn–Sn": 3.34, "La–Sn": 3.38}, "neighbours": {"Ca": "12 Sn (8 at 3.34 and 4 at 3.38 Å) [cuboctahedron]", "La1 and La2": "12 Sn at 3.38 to 3.43 Å [cuboctahedron]", "Sn1": "8 Sn at 3.34 Å and 4 Ca at 3.38 Å", "Sn2, Sn3, Sn4 and Sn6": "8 Sn at 3.38 to 3.41 Å and 4 La at 3.38 to 3.40 Å", "Sn5": "2 Ca at 3.34 Å, 8 Sn (2 at 3.34, 4 at 3.38 and 2 at 3.40 Å) and 2 La at 3.43 Å [cuboctahedron]"}, "lowest_mixture_of_other_formulas": [{"formula": "La2Sn5", "space_group": "Cmmm", "share_of_atoms": 0.7, "formation_energy_eV_per_atom": -0.641, "structure_is_from": "the Materials Project"}, {"formula": "CaSn2", "space_group": "R-3m", "share_of_atoms": 0.15, "formation_energy_eV_per_atom": -0.548, "structure_is_by_analogy": true}, {"formula": "Sn", "share_of_atoms": 0.15}], "energy_above_that_mixture_meV_per_atom": 13}, "structure": {"cell": {"a": 4.781, "c": 24.009}, "sites": [["Ca", "1a", 0, 0, 0], ["La", "2g", 0, 0, 0.1997], ["La", "2g", 0, 0, 0.3993], ["Sn", "1c", 0.5, 0.5, 0], ["Sn", "2e", 0, 0.5, 0.5], ["Sn", "2h", 0.5, 0.5, 0.1977], ["Sn", "2h", 0.5, 0.5, 0.3997], ["Sn", "4i", 0, 0.5, 0.0971], ["Sn", "4i", 0, 0.5, 0.2991]], "relaxed_in": "r²SCAN", "before_relaxation": {"source": "a calculated one from the Alexandria database", "space_group": "P4/mmm", "cell": {"a": 4.776, "c": 24.217}, "sites": [["Ca", "1a", 0, 0, 0], ["La", "2g", 0, 0, 0.1999], ["La", "2g", 0, 0, 0.3995], ["Sn", "1c", 0.5, 0.5, 0], ["Sn", "2e", 0, 0.5, 0.5], ["Sn", "2h", 0.5, 0.5, 0.1983], ["Sn", "2h", 0.5, 0.5, 0.4004], ["Sn", "4i", 0, 0.5, 0.0976], ["Sn", "4i", 0, 0.5, 0.2993]]}}, "notes_on_the_results": {"notes": ["The relaxed crystal is itself among the listed phases, one from Alexandria.", "No moments survive from a start with parallel spins."]}, "run_times": {"relaxation_and_ground_state": ["The learned potential PET-MAD, first guess at the structure, which DFT may not use (20 atoms): 10 s on 4 vCPUs (Intel Xeon).", "r²SCAN single point, 4 runs (20 atoms): from 16 s (64 k-points, light settings) to 3.3 min (392 k-points) on 4 vCPUs, summing to 5.0 min.", "r²SCAN relaxation (20 atoms, 72 k-points, 5 steps): 29 s on 4 vCPUs (Intel Xeon 6975P-C).", "r²SCAN relaxation (20 atoms, 392 k-points, 4 steps): 5 s on one H100 GPU.", "r²SCAN single point with band energies (20 atoms, 98 k-points, bands at 62 k-points): 18 s on 16 vCPUs (AMD EPYC).", "r²SCAN single point with density of states (20 atoms, 36 k-points, 288-point k-mesh for the density of states): 42 s on 4 vCPUs (Intel Xeon 6975P-C).", "r²SCAN+SOC single point with density of states (20 atoms, 36 k-points, 288-point k-mesh for the density of states): 61 s on 16 vCPUs (Intel Xeon).", "Together these used 46 vCPU-minutes and 5 s of an H100."]}}